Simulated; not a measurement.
{"formula": "Cu2(OH)3Cl", "space_group": "P2_1/m", "property": "magnetic ground state among collinear orders", "method": {"name": "r²SCAN+U+rVV10 (U = 3 eV on Cu)", "program": "dft", "known_error": "It can choose the wrong order, or give one to a crystal that really has none, and on three antiferromagnets of divalent Cu in our tests, r²SCAN with a U made the strongest coupling 1.3 to 1.9 times the measured one. Its competing phases and elements may have used one too. Put on one zero, their energies agreed within 0.13 meV per atom in nine of ten, but about one magnetic run in fifty ended in another state."}, "notes": ["The moments are spins alone, and a site's is that within a sphere whose radius is about 0.4 of its atom's shortest bond.", "A label such as Cu1 counts that element's sites, in the structure's order.", "In our tests on ten oxides and oxychlorides of divalent Cu, the gap in r²SCAN with a U missed measured ones by 0.4 eV on average, and was from 1.0 too narrow to 0.4 too wide."], "caution": "Some of these results are doubtful; see the notes after them.", "structure": {"cell": {"a": 5.657, "b": 6.075, "c": 5.594, "beta": 93.18}, "sites": [["Cu", "2a", 0, 0, 0], ["Cu", "2e", 0.0111, 0.25, 0.5004], ["O", "2e", 0.8269, 0.25, 0.8728], ["O", "4f", 0.146, 0.5067, 0.683], ["H", "2e", 0.6663, 0.25, 0.9255], ["H", "4f", 0.3167, 0.5306, 0.6992], ["Cl", "2e", 0.3702, 0.25, 0.2048]], "relaxed_in": "r²SCAN+U+rVV10 (U = 3 eV on Cu)", "starting_structure": "a calculated one from the Materials Project"}, "values": {"magnetic_order": "antiferromagnetic", "kind_of_order_is_decided_in_this_method": true, "net_moment_μB_per_formula_unit": 0.0, "site_moments_μB": {"Cu1": [0.72, -0.72], "Cu2": [0.74, -0.74], "O1": [0.06, -0.06], "O2": [0.03, -0.03]}, "list_of_orders": [{"order": "the ground state's order (spins opposed in none of the Cu1–Cu1 pairs at 3.03 Å, all of the Cu2–Cu2 pairs at 3.03 Å, all of the Cu1–Cu1 pairs at 5.60 Å, all at 5.66 Å and none of the Cu1–Cu2 pairs at 6.30 Å)", "energy_meV_per_magnetic_atom": -3.3}, {"order": "spins opposed in none of the Cu1–Cu1 pairs at 3.03 Å, all of the Cu2–Cu2 pairs at 3.03 Å, all of the Cu1–Cu1 pairs at 5.60 Å, none at 5.66 Å and all of the Cu1–Cu2 pairs at 6.30 Å", "energy_meV_per_magnetic_atom": -3.2}, {"order": "spins opposed in none of the Cu1–Cu1 pairs at 3.03 Å, all of the Cu2–Cu2 pairs at 3.03 Å, none of the Cu1–Cu1 pairs at 5.60 Å, none at 5.66 Å and half of the Cu1–Cu2 pairs at 6.30 Å", "energy_meV_per_magnetic_atom": -2.1}, {"order": "spins opposed in all of the Cu1–Cu1 pairs at 3.03 Å, all of the Cu2–Cu2 pairs at 3.03 Å, none of the Cu1–Cu1 pairs at 5.60 Å, all at 5.66 Å and half of the Cu1–Cu2 pairs at 6.30 Å", "energy_meV_per_magnetic_atom": -0.1}, {"order": "parallel spins", "energy_meV_per_magnetic_atom": 0}]}, "ground_state": {"method": "r²SCAN+U+rVV10", "program": "dft", "energy_above_hull_meV_per_atom": 6}, "notes_on_the_results": {"notes": ["By their coarse meshes of k-points, the list's energies can be several meV off.", "The crystal lies 6 meV per atom above another structure of this formula, a measured one (COD 9007718) in space group Pnma.", "Spins are opposed in all of the Cu2–Cu2 pairs at 3.04 Å and in half of the Cu1–Cu2 pairs at 3.18 Å.", "This is the lowest state found from 15 collinear starts. The list's distances and energies, per Cu, are from rougher runs with fewer k-points, on the structure relaxed from parallel spins. With the two compared states relaxed and with the full k-points, this state lies 3.6 meV per Cu below parallel spins. The list leaves out further states, from −1.5 up.", "The electrons with a U may settle in several states, and this is the lowest that a search found in this cell."]}}